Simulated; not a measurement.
{"formula": "KO2", "space_group": "Immm", "property": "relaxed structure and ground state", "method": {"name": "r²SCANh", "program": "dft", "in_general": "The crystal is relaxed with density functional theory in a plane-wave PAW code, using r²SCANh, a hybrid of r²SCAN with a tenth of exact exchange, with spin. DFT starts from a learned potential's guess (PET-MAD or PET-OMat) where that lies near the starting structure, and from the starting structure too where the guess goes far. A few collinear magnetic orders are tried wherever a moment survives, and the relaxation keeps the starting symmetry unless such an order lowers it. All this is at 0 K, for perfectly ordered crystals, without zero-point energy, spin–orbit coupling, a Hubbard U or long-range dispersion forces. Here r²SCAN relaxes each crystal first and searches its magnetic orders. r²SCANh then relaxes it again on a coarser k-mesh, and its energy is corrected to the usual mesh by the change that r²SCAN shows between the two. That leaves an error of about 2 meV per atom in an insulator, and up to 20 in a metal. Where both functionals give a crystal no moments and a gap of over 0.15 eV, and r²SCAN shows that the coarser mesh displaces its structure, that is corrected in the same way."}, "caution": "Some of these results are doubtful; see the notes after them.", "values": {"volume_Å3_per_atom": 16.86, "density_g_per_cm3": 2.33, "formation_energy_eV_per_atom": -0.927, "band_gap_eV": 1.26, "least_direct_gap_eV": 1.71, "magnetic_order": "ferromagnetic", "net_spin_moment_μB_per_formula_unit": 1.0, "largest_atomic_spin_moment_μB": 0.32}, "structure": {"cell": {"a": 3.692, "b": 4.069, "c": 6.732}, "sites": [["K", "2a", 0, 0, 0], ["O", "4i", 0, 0, 0.4017]], "relaxed_in": "r²SCANh", "starting_structure": "a measured one from the Crystallography Open Database", "before_relaxation": {"space_group": "I4/mmm", "cell": {"a": 4.033, "c": 6.699}, "sites": [["K", "2a", 0, 0, 0], ["O", "4e", 0, 0, 0.4045]]}}, "measured": ["Measured at an unlisted temperature, in space group I4/mmm: a = 4.033 Å and c = 6.699 Å (Abrahams and Kalnajs, Acta Crystallographica 8, 503, 1955; COD 2310803). The relaxed volume is 7.2% smaller. The relaxed crystal is less symmetric than the measured one: its cell's shape differs by strains of up to 6.3%, and its atoms are displaced by up to 0.02 Å."], "notes_on_the_results": {"notes": ["Relaxed KO₂: space group Immm, 3 atoms in the primitive cell, 16.86 Å³ per atom, 2.33 g/cm³", "The crystal began in space group I4/mmm with 3 atoms in the primitive cell, and lost some of that symmetry.", "Neighbours: K has 10 O (2 at 2.70 and 8 at 2.83 Å). O has 1 O at 1.32 Å and 5 K (1 at 2.70 and 4 at 2.83 Å). The shortest K–K distance is 3.69 Å.", "Formation energy: −0.927 eV per atom, from bcc K (space group Im-3m) and O₂ molecules.", "Magnetism: ferromagnetic, with a net moment of 1.00 μB per formula unit (μ₀M = 0.230 T). The moments within atomic spheres, whose radii are about 0.4 of each atom's shortest bond and so grow with it, are O 0.32 μB. r²SCAN searched the magnetic orders from five collinear starts, and its best with opposed spins was then relaxed in r²SCANh, as were parallel spins. In r²SCANh it lies 0.2 meV per O below them, which is too little to rank them. r²SCAN ranked the orders without a gap, which changes the couplings, so an order that wasn't tried in r²SCANh may lie lower. In r²SCAN itself, the best order with opposed spins lies 3.2 meV per O above parallel spins.", "r²SCANh began from r²SCAN's result, and ran on a coarser k-mesh. r²SCAN makes this crystal a metal, unlike r²SCANh, so it can't correct the energy for that mesh, which may leave it off by a few meV per atom.", "r²SCAN had relaxed the crystal to 16.80 Å³ per atom.", "The first relaxation, in r²SCAN, ended with no gap, so r²SCANh was also started from the starting structure. That start ended within 4 meV per atom of the first, which is too near to rank them on these k-meshes. The first one's result is given.", "Band gap (r²SCANh): 1.26 eV, indirect, from the zone-boundary point k = (0, 0, 1) to a point near k = (0.5, 0.5, 0.5). Both edges belong to the minority spin. The least direct gap within one spin is 1.71 eV, at a point near k = (0.53, 0, 0.01). On this structure r²SCAN's gap is 0.06 eV, and its least direct gap within one spin is 0.48 eV. Here k is in the reciprocal axes of the conventional cell."]}, "run_times": {"this_calculation": ["r²SCAN single point, 28 runs: from 3 s (3 atoms, 200 k-points, spin-polarised) to 32 s (6 atoms, 2,304 k-points, spin-polarised) on 4 vCPUs, summing to 3.8 min.", "r²SCAN single point, 4 runs (spin-polarised): from 7 s (6 atoms, 1,008 k-points) to 14 s (6 atoms, 2,304 k-points) on 16 vCPUs (AMD EPYC), summing to 41 s.", "r²SCAN relaxation, 5 runs (spin-polarised): from 6 s (3 atoms, 800 k-points, 6 steps) to 49 s (3 atoms, 4,500 k-points, 5 steps) on 4 vCPUs, summing to 2.2 min.", "r²SCANh single point, 4 runs (spin-polarised): from 9 s (3 atoms, 135 k-points) to 31 s (6 atoms, 256 k-points) on 16 vCPUs (AMD EPYC), summing to 68 s.", "r²SCANh relaxation, 4 runs (6 atoms, spin-polarised): from 13 s (81 k-points, 2 steps) to 63 s (256 k-points, 4 steps) on 16 vCPUs (AMD EPYC), summing to 2.5 min.", "r²SCANh single point (3 atoms, 6×6×6 k-mesh, spin-polarised): 11 s on 16 vCPUs (AMD EPYC).", "r²SCANh relaxation (3 atoms, 6×6×6 k-mesh, spin-polarised, 5 steps): 33 s on 16 vCPUs (AMD EPYC).", "r²SCAN single point with band energies, 2 runs (3 atoms, 4,374 k-points, spin-polarised): 11 s (bands at 34 k-points) and 13 s (bands at 1,084 k-points) on 16 vCPUs (AMD EPYC).", "r²SCANh single point with band energies (3 atoms, 135 k-points, bands at 7 k-points, spin-polarised): 10 s on 16 vCPUs (AMD EPYC).", "Together these used 1.9 vCPU-hours."]}}